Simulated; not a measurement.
{"formula": "Sc4PtZnGa2", "space_group": "R-3m", "property": "relaxed structure and formation energy", "method": {"name": "r²SCAN", "program": "dft", "known_error": "On alloys and other crystals with few anions or none in our tests, it missed measured formation enthalpies by 0.05 eV per atom and volumes by 1.5% on average. Its competing phases and elements may have used any of our builds. Put on one zero, their energies agreed within 0.13 meV per atom in nine of ten, but about one magnetic run in fifty ended in another state."}, "notes": ["A learned potential took the relaxation's first steps, and DFT finished it. No distortion of lower symmetry was looked for, except any that an order of spins or orbitals brings, so the crystal may be unstable against one.", "The values with spin–orbit coupling rest on a further run, with no atom moved. All the others leave it out.", "The hull is built from a list of measured and predicted phases of these elements, in the same method. Most of those were relaxed by a learned potential and then loosely by DFT, which in a few left the potential's cell as it was.", "In our tests the cohesive energies of 22 transition metals missed by 0.4 eV per atom on average, and a compound carries its elements' errors in proportion.", "The states at the Fermi level are averaged over about 0.1 eV.", "A label such as Sc1 counts that element's sites, in the structure's order.", "The formation energy is relative to hcp Sc (ferromagnetic in r²SCAN, unlike the real metal; the moments lower that metal by about 40 meV per Sc atom), fcc Pt, hcp Zn and α-Ga.", "Our list of phases has no other structure of this formula, so none was compared."], "values": {"formation_energy_eV_per_atom": -0.772, "energy_above_hull_meV_per_atom": 28, "cohesive_energy_eV_per_atom": 4.39, "band_gap_eV": 0.0, "states_at_fermi_level_per_eV_per_atom": 0.42, "unenhanced_sommerfeld_coefficient_mJ_per_K2_per_mol_of_atoms": 1.0, "density_g_per_cm3": 6.54, "volume_Å3_per_atom": 18.39, "magnetic_order": "none", "formation_energy_with_spin_orbit_eV_per_atom": -0.766, "band_gap_with_spin_orbit_eV": 0.0, "states_at_fermi_level_with_spin_orbit_per_eV_per_atom": 0.41, "dimensions_of_bonding": 3, "is_polar": false, "nearest_neighbours_Å": {"Sc–Pt": 2.82, "Sc–Ga": 2.83, "Sc–Zn": 2.9}, "neighbours": {"Sc1": "1 Pt at 2.82 Å, 4 Ga (3 at 2.83 and 1 at 2.85 Å), 3 Zn at 2.90 Å and 6 Sc (3 at 3.32 and 3 at 3.40 Å)", "Sc2": "3 Pt at 2.87 Å, 4 Ga (1 at 2.92 and 3 at 2.93 Å), 1 Zn at 2.93 Å and 6 Sc (3 at 3.27 and 3 at 3.32 Å)", "Pt": "8 Sc (2 at 2.82 and 6 at 2.87 Å) [cube]", "Zn": "8 Sc (6 at 2.90 and 2 at 2.93 Å) and 6 Ga at 3.28 Å", "Ga": "8 Sc at 2.83 to 2.93 Å and 3 Zn at 3.28 Å"}, "shortest_distances_of_other_pairs_Å": {"Pt–Ga": 3.38}, "lowest_mixture_of_other_formulas": [{"formula": "Sc2PtGa", "space_group": "P2_1/m", "share_of_atoms": 0.357, "formation_energy_eV_per_atom": -1.037, "structure_is_by_analogy": true}, {"formula": "Sc3Ga2", "space_group": "I4/mcm", "share_of_atoms": 0.268, "formation_energy_eV_per_atom": -0.643, "structure_is_from": "the Materials Project"}, {"formula": "Sc3PtZn2", "space_group": "P-3m1", "share_of_atoms": 0.214, "formation_energy_eV_per_atom": -0.74, "structure_is_from": "Alexandria"}, {"formula": "ScZnGa", "space_group": "P6_3mc", "share_of_atoms": 0.161, "formation_energy_eV_per_atom": -0.617, "structure_is_from": "our own calculations"}], "energy_above_that_mixture_meV_per_atom": 28}, "structure": {"cell": {"a": 4.705, "c": 23.015}, "sites": [["Sc", "6c", 0, 0, 0.1223], ["Sc", "6c", 0, 0, 0.3729], ["Pt", "3a", 0, 0, 0], ["Zn", "3b", 0, 0, 0.5], ["Ga", "6c", 0, 0, 0.2461]], "relaxed_in": "r²SCAN", "before_relaxation": {"source": "a calculated one from the Alexandria database", "space_group": "R-3m", "cell": {"a": 4.729, "c": 23.117}, "sites": [["Sc", "6c", 0, 0, 0.1227], ["Sc", "6c", 0, 0, 0.3732], ["Pt", "3a", 0, 0, 0], ["Zn", "3b", 0, 0, 0.5], ["Ga", "6c", 0, 0, 0.2466]]}}, "notes_on_the_results": {"notes": ["No lower state came from starting with parallel spins."]}, "run_times": {"relaxation_and_ground_state": ["The learned potential PET-MAD, first guess at the structure, which DFT may not use (8 atoms): 9 s on 4 vCPUs (AMD EPYC).", "r²SCAN single point, 5 runs (8 atoms): from 6 s (256 k-points, light settings) to 16 s (256 k-points, spin-polarised, light settings) on 4 vCPUs (AMD EPYC), summing to 50 s.", "r²SCAN relaxation (8 atoms, 256 k-points, 5 steps): 15 s on 4 vCPUs (AMD EPYC).", "r²SCAN single point with band energies (8 atoms, 338 k-points, bands at 154 k-points): 11 s on 16 vCPUs (AMD EPYC).", "r²SCAN single point with density of states (8 atoms, 108 k-points, 864-point k-mesh for the density of states): 11 s on 4 vCPUs (AMD EPYC).", "r²SCAN+SOC single point with density of states (8 atoms, 108 k-points, 864-point k-mesh for the density of states): 15 s on 16 vCPUs (AMD EPYC).", "Together these used 13 vCPU-minutes."]}}